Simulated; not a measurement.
{"formula": "C26H26N2S4", "space_group": "P1", "property": "orbital make-up of the electronic states", "method": {"name": "r²SCAN+rVV10, with Löwdin's projections of the states", "program": "our DFT code", "known_error": "In our tests on 61 crystals, our DFT code and VASP agreed within 0.05 eV on a centre and 1 point on a share nine times in ten, but another choice of orbitals often changes a share by 10 to 60% of itself, and typically moves a centre by 0.1 eV, or by 0.3 for an early metal's d and 0.7 for a metal's p."}, "notes": ["Our DFT code projects the states on free atoms' orbitals, made orthogonal by Löwdin's method, and our own script averages over energy, so counts and shares are approximate.", "A shell's centre is the mean energy of the middle 80% of its filled states, over all its element's atoms, and its marks are the means around their 10% and 90% points. Its count includes its share of the bonds, so a formally empty shell has one too.", "Energies are from the valence-band top, and states are counted down to −12 eV. A shell may have gaps between its marks, so its centre is a mean and needn't be a level. Weight in a distant band can pull a mark far out, and the centre too.", "The shares of the highest filled and the lowest empty state are means over any states that are degenerate with them. Those within 0.3 eV can differ, since a flatter band nearby can outweigh that state.", "The rest of the states lies in shells that aren't named, such as most elements' outer s, or in no orbital, as between the atoms."], "caution": "Some of these results are doubtful; see the notes after them.", "values": {"filled_shells": {"C 2p": {"electrons_per_atom": 2.8, "centre_eV": -6.25, "lower_mark_eV": -10.2, "upper_mark_eV": -2.7}, "H 1s": {"electrons_per_atom": 0.7, "centre_eV": -6.73, "lower_mark_eV": -10.6, "upper_mark_eV": -3.6}, "N 2p": {"electrons_per_atom": 3.4, "centre_eV": -4.95, "lower_mark_eV": -9.6, "upper_mark_eV": -1.4}, "S 3p": {"electrons_per_atom": 3.8, "centre_eV": -5.23, "lower_mark_eV": -9.3, "upper_mark_eV": -1.9}}, "shares_within_0.3_eV_of_the_valence_band_top_percent": {"S 3p": 58, "C 2p": 35, "H 1s": 3, "N 2p": 1, "the rest": 3}, "shares_within_0.3_eV_of_the_conduction_band_bottom_percent": {"S 3p": 45, "C 2p": 20, "H 1s": 1, "the rest": 33}, "shares_of_the_highest_filled_state_percent": {"S 3p": 58, "C 2p": 35, "H 1s": 3, "N 2p": 1, "the rest": 3}, "shares_of_the_lowest_empty_state_percent": {"S 3p": 44, "C 2p": 20, "H 1s": 1, "the rest": 34}}, "structure": {"cell": {"a": 5.881, "b": 6.525, "c": 15.537, "alpha": 88.49, "beta": 82.75, "gamma": 77.51}, "sites": [["C", "1a", 0, 0, 0], ["C", "1a", 0.0045, 0.7056, 0.2767], ["C", "1a", 0.0383, 0.4547, 0.1305], ["C", "1a", 0.2032, 0.6773, 0.2152], ["C", "1a", 0.2166, 0.6458, 0.7403], ["C", "1a", 0.2168, 0.9613, 0.4585], ["C", "1a", 0.2202, 0.5522, 0.1428], ["C", "1a", 0.2649, 0.4424, 0.7191], ["C", "1a", 0.2906, 0.5985, 0.4197], ["C", "1a", 0.3782, 0.6898, 0.8005], ["C", "1a", 0.4088, 0.8358, 0.5044], ["C", "1a", 0.4512, 0.6332, 0.4824], ["C", "1a", 0.4621, 0.324, 0.7648], ["C", "1a", 0.5488, 0.2207, 0.9822], ["C", "1a", 0.5867, 0.078, 0.0496], ["C", "1a", 0.7027, 0.4443, 0.8631], ["C", "1a", 0.7268, 0.635, 0.9134], ["C", "1a", 0.7366, 0.2592, 0.9246], ["C", "1a", 0.7469, 0.6561, 0.5866], ["C", "1a", 0.8128, 0.9694, 0.0596], ["C", "1a", 0.8219, 0.6098, 0.2635], ["C", "1a", 0.8382, 0.4851, 0.1907], ["C", "1a", 0.9017, 0.0744, 0.3279], ["C", "1a", 0.9263, 0.6156, 0.6355], ["C", "1a", 0.9619, 0.1443, 0.933], ["C", "1a", 0.9818, 0.8461, 0.3546], ["H", "1a", 0.0505, 0.3559, 0.0744], ["H", "1a", 0.0516, 1.0014, 0.5031], ["H", "1a", 0.1089, 0.1744, 0.8884], ["H", "1a", 0.1764, 0.913, 0.0067], ["H", "1a", 0.1468, 0.5292, 0.4524], ["H", "1a", 0.2554, 0.1083, 0.4312], ["H", "1a", 0.2893, 0.7919, 0.8548], ["H", "1a", 0.3451, 0.7528, 0.2253], ["H", "1a", 0.3763, 0.5301, 0.0958], ["H", "1a", 0.3773, 0.4951, 0.3653], ["H", "1a", 0.3739, 0.3088, 0.9743], ["H", "1a", 0.4302, 0.1771, 0.7949], ["H", "1a", 0.4393, 0.0534, 0.0953], ["H", "1a", 0.512, 0.7659, 0.7646], ["H", "1a", 0.5883, 0.669, 0.9682], ["H", "1a", 0.6261, 0.2826, 0.7196], ["H", "1a", 0.7212, 0.7752, 0.8732], ["H", "1a", 0.6661, 0.6347, 0.3108], ["H", "1a", 0.6963, 0.4091, 0.1814], ["H", "1a", 0.7402, 0.0926, 0.298], ["H", "1a", 0.8457, 0.4145, 0.8088], ["H", "1a", 0.8947, 0.6005, 0.9395], ["H", "1a", 0.8429, 0.8597, 0.1125], ["H", "1a", 0.8458, 0.8054, 0.4038], ["H", "1a", 0.8678, 0.1814, 0.3832], ["H", "1a", 1.0346, 0.1206, 0.2803], ["N", "1a", 0.2063, 0.8144, 0.3892], ["N", "1a", 0.4749, 0.4772, 0.8311], ["S", "1a", 0.1048, 0.3623, 0.6446], ["S", "1a", 0.5751, 0.9123, 0.5772], ["S", "1a", 0.6718, 0.4593, 0.5271], ["S", "1a", 0.9964, 0.8161, 0.6945]], "relaxed_in": "r²SCAN+rVV10", "starting_structure": "a measured one from the Crystallography Open Database"}, "ground_state": {"method": "r²SCAN+rVV10", "program": "our DFT code", "energy_above_hull_meV_per_atom": 204, "magnetic_order": "none"}, "notes_on_the_results": {"notes": ["What a shell has below the lowest energy that is counted, as in the 2s bands of N, O and F, is left out, so its count can be short. That limit may run through a band here, so the marks and centres of C 2p and H 1s may depend on it.", "The remaining notes are on the crystal's structure and ground state.", "In our tests on crystals of molecules, so narrow a gap in r²SCAN+rVV10 was typically 25 to 40% narrower than HSE06's, which may itself be too narrow."]}, "run_times": {"this_property": ["Our DFT code, r²SCAN+rVV10 single point with density of states (58 atoms, 60 k-points, 360-point k-mesh for the density of states): 3.1 min on 16 vCPUs (AMD EPYC)."]}}